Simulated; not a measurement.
{"series": "Ru(CH3C(CH)CHC(CH2)CH3)* → Ru* + CH3C(CH)CHC(CH2)CH3*, on the clean faces of conductors", "what_changes": "the face", "about": "These values are gathered from the members' own records, and the series may have further members that aren't given here. A pair of members is compared in the methods that have both. The methods disagree on it if two put it in opposite orders, each by more than any stated margin, and it's otherwise too close to tell if one is within that margin. Signs are counted likewise. A percentage is null where the mean size is within the margin. Agreement between methods doesn't show that they're right.", "quantities": [{"quantity": "the reaction's energy, in eV", "methods_and_checks": ["Plane-wave PAW DFT. rev-vdW-DF2 made the structures and vibrations, from starts that learned potentials proposed, and r²SCAN+rVV10, optB88-vdW and RPBE are single points on those structures. optB88-vdW is close kin to rev-vdW-DF2, so their agreement shows little, and RPBE has no dispersion, so it binds large fragments too weakly. A star marks what is adsorbed. Each fragment is alone in its cell on a clean face, where a film that grows is crowded and rough. Energies are electronic, with no zero-point energy unless they say so. Against 9 binding energies of H, O and small molecules on Ru, Rh and Ir, derived from measurements, the mean absolute error was 0.33 eV (29% of the mean size) in rev-vdW-DF2, 0.49 (43%) in r²SCAN+rVV10, 0.33 (29%) in optB88-vdW and 0.29 (25%) in RPBE. In rev-vdW-DF2, all of them were too strong. RPBE's error is mostly that of NH₃ and two alkanes, which it binds too weakly or not at all. In rev-vdW-DF2, 7 differences between them of over 0.2 eV (0.61 on average) were 25% off, and 100% had the right sign. So rev-vdW-DF2 missed our pass mark (0.2 eV and 25%, with differences under 50% off and 85% right in sign). Trends between faces are barely tested. No measured case had a halogen, a precursor or a large ligand, or was on Mo or a compound. In all 26 whole reactions that were checked against tabulated enthalpies (of metal halides, carbonyls and RuO₄), all four methods put the way from the gaseous precursor to the film too far uphill, by a mean 1.6 to 1.9 eV a molecule (47% to 57% of the mean size). Their spread doesn't show this error, and how it's shared among the steps is unknown."], "members": [{"member": "Ru(0001)", "rev-vdW-DF2": -0.43, "r²SCAN+rVV10": -0.49, "optB88-vdW": -0.3, "RPBE": -0.19}, {"member": "Ru(10-15)", "rev-vdW-DF2": 0.56, "r²SCAN+rVV10": 0.61, "optB88-vdW": 0.65, "RPBE": 0.78}], "agreement": {"margin": 0.05, "all methods but RPBE": {"on_each_member's_sign": {"agree": 2, "disagree": 0}, "on_each_pair's_order": {"agree": 1, "disagree": 0}}, "all methods": {"on_each_member's_sign": {"agree": 2, "disagree": 0}, "on_each_pair's_order": {"agree": 1, "disagree": 0}}, "r²SCAN+rVV10 against rev-vdW-DF2": {"on_each_member's_sign": {"agree": 2, "disagree": 0}, "on_each_pair's_order": {"agree": 1, "disagree": 0}, "mean_difference": -0.005, "mean_absolute_difference_as_percent_of_the_mean_size": 11.1, "mean_absolute_difference_in_changes_between_members_as_percent_of_their_mean_size": 11.1}, "optB88-vdW against rev-vdW-DF2": {"on_each_member's_sign": {"agree": 2, "disagree": 0}, "on_each_pair's_order": {"agree": 1, "disagree": 0}, "mean_difference": 0.11, "mean_absolute_difference_as_percent_of_the_mean_size": 22.2, "mean_absolute_difference_in_changes_between_members_as_percent_of_their_mean_size": 4.0}, "RPBE against rev-vdW-DF2": {"on_each_member's_sign": {"agree": 2, "disagree": 0}, "on_each_pair's_order": {"agree": 1, "disagree": 0}, "mean_difference": 0.23, "mean_absolute_difference_as_percent_of_the_mean_size": 46.5, "mean_absolute_difference_in_changes_between_members_as_percent_of_their_mean_size": 2.0}}}, {"quantity": "the barrier, as the rise from the reactants to the highest of them, the top and the products, in eV", "methods_and_checks": ["Plane-wave PAW DFT. rev-vdW-DF2 made the structures and vibrations, from starts that learned potentials proposed, and r²SCAN+rVV10, optB88-vdW and RPBE are single points on those structures. optB88-vdW is close kin to rev-vdW-DF2, so their agreement shows little, and RPBE has no dispersion, so it binds large fragments too weakly. A star marks what is adsorbed. Each fragment is alone in its cell on a clean face, where a film that grows is crowded and rough. Energies are electronic, with no zero-point energy unless they say so. Against 15 barriers of small molecules on Ru, Rh, Ir and NiAl, derived from measurements (three are those of functionals that match molecular beams, one of them RPBE), the mean absolute error was 0.41 eV (46% of the mean size) in rev-vdW-DF2, 0.50 (55%) in r²SCAN+rVV10, 0.35 (39%) in optB88-vdW and 0.16 (18%) in RPBE. On average rev-vdW-DF2 put the 7 from the gas 0.56 eV (77%) too low, the 5 splittings on the surface 0.29 eV (31%) too low and the 3 recombinations 0.28 eV (22%) too high. In rev-vdW-DF2, 29 differences between them of over 0.2 eV (0.87 on average) were 58% off, and 86% had the right sign. So rev-vdW-DF2 missed our pass mark (0.2 eV and 25%, with differences under 50% off and 85% right in sign). RPBE met it. Trends between faces are barely tested. No measured case had a halogen, a precursor or a large ligand, or was on Mo or a silicide. In all 26 whole reactions that were checked against tabulated enthalpies (of metal halides, carbonyls and RuO₄), all four methods put the way from the gaseous precursor to the film too far uphill, by a mean 1.6 to 1.9 eV a molecule (47% to 57% of the mean size). Their spread doesn't show this error, and how it's shared among the steps is unknown."], "members": [{"member": "Ru(0001)", "rev-vdW-DF2": 0.49, "r²SCAN+rVV10": 0.53, "optB88-vdW": 0.52, "RPBE": 0.71}, {"member": "Ru(10-15)", "rev-vdW-DF2": 1.44, "r²SCAN+rVV10": 1.56, "optB88-vdW": 1.44, "RPBE": 1.47}], "agreement": {"margin": 0.05, "all methods but RPBE": {"on_each_member's_sign": {"agree": 2, "disagree": 0}, "on_each_pair's_order": {"agree": 1, "disagree": 0}}, "all methods": {"on_each_member's_sign": {"agree": 2, "disagree": 0}, "on_each_pair's_order": {"agree": 1, "disagree": 0}}, "r²SCAN+rVV10 against rev-vdW-DF2": {"on_each_member's_sign": {"agree": 2, "disagree": 0}, "on_each_pair's_order": {"agree": 1, "disagree": 0}, "mean_difference": 0.08, "mean_absolute_difference_as_percent_of_the_mean_size": 8.3, "mean_absolute_difference_in_changes_between_members_as_percent_of_their_mean_size": 8.4}, "optB88-vdW against rev-vdW-DF2": {"on_each_member's_sign": {"agree": 2, "disagree": 0}, "on_each_pair's_order": {"agree": 1, "disagree": 0}, "mean_difference": 0.015, "mean_absolute_difference_as_percent_of_the_mean_size": 1.6, "mean_absolute_difference_in_changes_between_members_as_percent_of_their_mean_size": 3.2}, "RPBE against rev-vdW-DF2": {"on_each_member's_sign": {"agree": 2, "disagree": 0}, "on_each_pair's_order": {"agree": 1, "disagree": 0}, "mean_difference": 0.125, "mean_absolute_difference_as_percent_of_the_mean_size": 13.0, "mean_absolute_difference_in_changes_between_members_as_percent_of_their_mean_size": 20.0}}}]}